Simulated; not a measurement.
{"formula": "Na6ZrO5", "space_group": "I4mm", "property": "spin–orbit splittings at the band edges", "method": {"name": "r²SCAN with spin–orbit coupling", "program": "dft", "known_error": "In our tests on 11 semiconductors with no atom heavier than tellurium, r²SCAN's split-off energies were typically 5% under the measured ones (in Carrier and Wei, arXiv:cond-mat/0403409), while its gaps are usually too narrow, and its spin splittings have had only one test against measurement (Sakano et al., arXiv:1205.3005)."}, "notes": ["The bands, and so the gap, were made self-consistent with spin–orbit coupling, with no atom moved.", "The remaining notes are on the crystal's structure and ground state.", "The gap in r²SCAN is typically 20 to 30% too narrow, by our tests."], "structure": {"cell": {"a": 7.651, "c": 5.429}, "sites": [["Na", "4b", 0, 0.5, 0], ["Na", "8c", 0.1989, 0.1989, 0.102], ["Zr", "2a", 0, 0, 0.6555], ["O", "2a", 0, 0, 0.2897], ["O", "8d", 0.2643, 0, 0.7592]], "relaxed_in": "r²SCAN", "starting_structure": "a calculated one, made by putting other elements into a structure from the Materials Project or the Crystallography Open Database and relaxing it with the learned potential PET-OMat"}, "values": {"r²SCAN_gap_without_the_coupling_eV": 3.21, "r²SCAN_gap_with_the_coupling_eV": 3.21, "valence_top_at": "Γ", "conduction_bottom_at": "Γ", "valence_spin_splitting_meV": 0, "valence_spin_splitting_coefficient_α_eV_Å": "under 0.05", "conduction_spin_splitting_meV": 0, "conduction_spin_splitting_coefficient_α_eV_Å": "under 0.05"}, "ground_state": {"method": "r²SCAN", "program": "dft", "energy_above_hull_meV_per_atom": 13, "magnetic_order": "none"}, "notes_on_the_results": {"notes": ["Without the coupling, neither edge is a threefold level that lies clear of the other bands, so no split-off energy is given.", "Spins at the valence edge: the band's two branches lie within 1 meV of each other. Near Γ they have no splitting that is linear in k, or one with a coefficient under 0.05 eV Å.", "Spins at the conduction edge: the band's two branches lie within 1 meV of each other. Near Γ they have no splitting that is linear in k, or one with a coefficient under 0.05 eV Å."]}, "run_times": {"this_property": ["r²SCAN+SOC single point with band energies (12 atoms, 81 k-points, with a search for the band edges over many further k-points): 20 s on 16 vCPUs (Intel Xeon)."]}}